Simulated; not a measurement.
{"formula": "C18H48Ge5", "space_group": "R3", "property": "orbital make-up of the electronic states", "method": {"name": "r²SCAN+rVV10, with Löwdin's projections of the states", "program": "our DFT code", "known_error": "In our tests on 61 crystals, our DFT code and VASP agreed within 0.05 eV on a centre and 1 point on a share nine times in ten, but another choice of orbitals often changes a share by 10 to 60% of itself, and typically moves a centre by 0.1 eV, or by 0.3 for an early metal's d and 0.7 for a metal's p."}, "notes": ["Our DFT code projects the states on free atoms' orbitals, made orthogonal by Löwdin's method, and our own script averages over energy, so counts and shares are approximate.", "A shell's centre is the mean energy of the middle 80% of its filled states, over all its element's atoms, and its marks are the means around their 10% and 90% points. Its count includes its share of the bonds, so a formally empty shell has one too.", "Energies are from the valence-band top, and states are counted down to −12 eV, or −17 for Ge 4s, Ge 4p and C 2p. A shell may have gaps between its marks, so its centre is a mean and needn't be a level. Weight in a distant band can pull a mark far out, and the centre too.", "The shares of the highest filled and the lowest empty state are means over any states that are degenerate with them. Those within 0.3 eV can differ, since a flatter band nearby can outweigh that state.", "The remaining notes are on the crystal's structure and ground state.", "In a crystal of molecules, the gap in r²SCAN+rVV10 was typically 35 to 45% narrower than by G₀W₀ in our tests."], "caution": "Some of these results are doubtful; see the notes after them.", "structure": {"cell": {"a": 14.4, "c": 10.779}, "sites": [["Ge", "3a", 0, 0, 0], ["Ge", "3a", 0, 0, 0.2257], ["Ge", "9b", 0.0607, 0.1761, 0.3145], ["C", "9b", 0.0223, 0.8811, 0.9441], ["C", "9b", 0.0302, 0.1635, 0.493], ["C", "9b", 0.0524, 0.7839, 0.2942], ["C", "9b", 0.0539, 0.8875, 0.8079], ["C", "9b", 0.0803, 0.4062, 0.9111], ["C", "9b", 0.1849, 0.7443, 0.6396], ["H", "9b", 0.0118, 0.2713, 0.1465], ["H", "9b", 0.005, 0.3606, 0.9617], ["H", "9b", 0.04, 0.1696, 0.7865], ["H", "9b", 0.0443, 0.7617, 0.1963], ["H", "9b", 0.0558, 0.1123, 0.5379], ["H", "9b", 0.0634, 0.819, 0.7832], ["H", "9b", 0.0734, 0.243, 0.535], ["H", "9b", 0.0886, 0.8882, 1.0014], ["H", "9b", 0.1041, 0.7583, 0.339], ["H", "9b", 0.1011, 0.6935, 1.0038], ["H", "9b", 0.1142, 0.1068, 0.7465], ["H", "9b", 0.1065, 0.733, 0.613], ["H", "9b", 0.1269, 0.3658, 0.9212], ["H", "9b", 0.1859, 0.0555, 0.5095], ["H", "9b", 0.1967, 0.7644, 0.7382], ["H", "9b", 0.1859, 0.4317, 0.5888]], "relaxed_in": "r²SCAN+rVV10", "starting_structure": "a measured one from the Crystallography Open Database"}, "values": {"filled_shells": {"Ge 4s": {"electrons_per_atom": 1.1, "centre_eV": -7.59, "lower_mark_eV": -12.6, "upper_mark_eV": -4.1}, "Ge 4p": {"electrons_per_atom": 2.3, "centre_eV": null, "lower_mark_eV": null, "upper_mark_eV": -0.1}, "C 2p": {"electrons_per_atom": 3.5, "centre_eV": -4.0, "lower_mark_eV": -6.8, "upper_mark_eV": -1.4}, "H 1s": {"electrons_per_atom": 0.7, "centre_eV": -4.98, "lower_mark_eV": -11.1, "upper_mark_eV": -2.3}}, "shares_within_0.3_eV_of_the_valence_band_top_percent": {"Ge 4p": 60, "C 2p": 28, "H 1s": 8, "Ge 4s": 1, "the rest": 3}, "shares_within_0.3_eV_of_the_conduction_band_bottom_percent": {"H 1s": 39, "Ge 4p": 7, "C 2p": 6, "Ge 4s": 4, "the rest": 43}, "shares_of_the_highest_filled_state_percent": {"Ge 4p": 56, "C 2p": 31, "H 1s": 9, "Ge 4s": 1, "the rest": 3}, "shares_of_the_lowest_empty_state_percent": {"H 1s": 43, "C 2p": 7, "Ge 4s": 3, "Ge 4p": 3, "the rest": 45}}, "ground_state": {"method": "r²SCAN+rVV10", "program": "our DFT code", "energy_above_hull_meV_per_atom": 69, "magnetic_order": "none"}, "notes_on_the_results": {"notes": ["Part of Ge 4p lies far down, among the s bands, which pull its lower mark down to −9.8 eV, and can pull its centre too, which comes out at −2.26 eV, so neither is given as a value.", "The rest of the states lies in shells that aren't named, such as most elements' outer s, or in no orbital, as between the atoms. At the conduction-band bottom it is so large that the named shells are a poor description."]}, "run_times": {"this_property": ["Our DFT code, r²SCAN+rVV10 single point with density of states (71 atoms, 3×3×3 k-mesh, 7×7×7 k-mesh for the density of states): 1.8 min on 16 vCPUs (AMD EPYC)."]}}